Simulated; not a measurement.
{"formula": "CoNi", "space_group": "Pnma", "property": "electric field gradients and quadrupole couplings", "method": {"name": "r²SCAN", "program": "our DFT code", "known_error": "In our tests on 74 crystals, none a known magnet or with a U, 83 quadrupole couplings lay typically 10% from the measured ones, but small ones can be far off, and in four salts with nearly degenerate d orbitals Fe's Mössbauer splittings were mostly 1.6 to 3 times too large."}, "notes": ["The gradients are for atoms at rest. Vzz is the tensor's principal value of largest size. A coupling is the size of eQVzz/h, for the isotope's tabulated quadrupole moment Q (Stone, IAEA, INDC(NDS)-0833, 2021).", "The gradient at Ni is less sure than the known error says. In our repeats of gradients over 0.3 × 10²¹ V/m² that passed our other checks, our DFT code's and VASP's sizes differed by over a quarter at 17 of 48 sites of Ni and 12 of 44 of Ir, against 4% of all others.", "The gradients are those of the magnetic state, whose order, uneven filling of the orbitals or slight distortion can give a site a gradient or an asymmetry that the structure's symmetry forbids. Where it makes a site's atoms differ, the largest is given. An NQR line leaves out the hyperfine field of that order, which would split it.", "The remaining notes are on the crystal's structure and ground state.", "r²SCAN puts the magnetic metals Cr, Fe and Co too low in energy beside many of their compounds, so one that has been made can seem unstable, most of all where that element is among its competing phases.", "r²SCAN can give a metal moments that are too large, or that the real one lacks, and can choose the wrong order."], "caution": "Some of these results are doubtful; see the notes after them.", "structure": {"cell": {"a": 4.211, "b": 4.005, "c": 5.031}, "sites": [["Co", "4c", 0.0719, 0.25, 0.1241], ["Ni", "4c", 0.0726, 0.25, 0.625]], "relaxed_in": "r²SCAN", "starting_structure": "a calculated one from the Alexandria database"}, "values": {"sites": {"Co": {"Vzz_1e21_V_per_m2": 0.46, "asymmetry": 0.67, "Vzz_axis": "at 72° to its shortest bond (to Co)", "isotope": "59Co", "quadrupole_coupling_size_MHz": 4.69, "highest_NQR_line_MHz": 0.957}, "Ni": {"Vzz_1e21_V_per_m2": 0.2, "asymmetry": 0.39, "isotope": "61Ni", "quadrupole_coupling_size_MHz": 0.785, "highest_NQR_line_MHz": 0.402}}}, "ground_state": {"method": "r²SCAN", "program": "our DFT code", "energy_above_hull_meV_per_atom": 7, "magnetic_order": "ferromagnetic"}, "notes_on_the_results": {"notes": ["At Co, a coarser mesh of k-points changes the gradient by 6%.", "By Löwdin's projections, Co's d orbitals hold 7.73 electrons, and dxy + dx²−y² − (dxz + dyz)/2 − dz² is +0.01, with z along the axis of Vzz. These counts move charge from anions to cations, so they compare only between sites with like neighbours, and to about 0.03 electron. A positive imbalance makes Vzz more positive, but uneven p orbitals, which aren't counted, often outweigh it.", "At Ni, a coarser mesh of k-points may change the gradient by up to a quarter, or by 0.04 × 10²¹ V/m² where it is small.", "The remaining notes are on the crystal's structure and ground state.", "The crystal lies 7 meV per atom above another structure of this formula, one from our own calculations in space group Pmma."]}, "run_times": {"this_property": ["Our DFT code, r²SCAN single point with electric field gradients, 2 runs (8 atoms, spin-polarised): 76 s (2,178 k-points) and 2.3 min (4,620 k-points) on 16 vCPUs (AMD EPYC).", "Our DFT code, r²SCAN single point (8 atoms, 1,008 k-points, spin-polarised): 39 s on 16 vCPUs (AMD EPYC).", "Together these used 68 vCPU-minutes."]}}